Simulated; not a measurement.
{"formula": "BaAtF", "space_group": "P4/nmm", "property": "spin–orbit splittings at the band edges", "method": {"name": "r²SCAN with spin–orbit coupling", "program": "dft", "known_error": "In our tests on 11 semiconductors with no atom heavier than tellurium, r²SCAN's split-off energies were typically 5% under the measured ones (in Carrier and Wei, arXiv:cond-mat/0403409), while its gaps are usually too narrow, and its spin splittings have had only one test against measurement (Sakano et al., arXiv:1205.3005)."}, "notes": ["The bands, and so the gap, were made self-consistent with spin–orbit coupling, with no atom moved.", "The crystal has an inversion, which with time reversal keeps every level twofold, so no band's spins are split.", "The remaining notes are on the crystal's structure and ground state.", "Nearly all the compounds of At from which the hull is built are copies of like elements' compounds, so a missing competing phase is likelier than usual.", "Spin–orbit coupling, left out unless a result names it, is strong in At. In our r²SCAN tests it raised four astatides' formation energies by 0.2 eV per At atom, lowered KAtF₄'s by as much, and narrowed the astatides' gaps by up to 0.9 eV.", "The gap in r²SCAN+rVV10 is typically 20 to 30% too narrow, by our tests.", "With spin–orbit coupling a gap in r²SCAN+rVV10 is usually too narrow, so it needn't be nearer the real one than the gap without."], "values": {"r²SCAN_gap_without_the_coupling_eV": 4.15, "r²SCAN_gap_with_the_coupling_eV": 3.27, "valence_top_at": "Γ", "conduction_bottom_at": "Γ", "valence_spin_splitting_meV": 0, "valence_spin_splitting_coefficient_α_eV_Å": 0, "conduction_spin_splitting_meV": 0, "conduction_spin_splitting_coefficient_α_eV_Å": 0}, "structure": {"origin_choice": 2, "cell": {"a": 4.683, "c": 8.255}, "sites": [["Ba", "2c", 0.25, 0.25, 0.159], ["At", "2c", 0.25, 0.25, 0.6537], ["F", "2a", 0.75, 0.25, 0]], "relaxed_in": "r²SCAN+rVV10", "starting_structure": "a guess, made by putting other elements into another crystal's structure, with its cell estimated from like compounds, by learned potentials and a fit to DFT's volumes"}, "ground_state": {"method": "r²SCAN+rVV10", "program": "dft", "energy_above_hull_meV_per_atom": 0, "magnetic_order": "none"}, "notes_on_the_results": {"notes": ["Without the coupling, the valence edge at Γ has three levels within 285 meV. With it, the second pair of levels there lies 272 meV lower than the first, and the third 1.05 eV lower. The closest fit to one threefold level has a split-off energy of 888 meV. That doesn't count as a value, since without the coupling another level lies 852 meV lower, and the coupling here may be strong enough to mingle the two.", "Without the coupling, the conduction edge at Γ has three levels within 275 meV. With it, the second pair of levels there lies 246 meV higher than the first, and the third 277 meV higher. The closest fit to one threefold level has a split-off energy of under 1 meV. That doesn't count as a value, since the fit misses one of the levels by 8.4 meV."]}, "run_times": {"this_property": ["r²SCAN single point, 2 runs (6 atoms): 8 s (75 k-points) and 15 s (192 k-points) on 4 vCPUs (Intel Xeon).", "r²SCAN single point with band energies, 2 runs (6 atoms, 75 k-points): 9 s (bands at 3 k-points) and 16 s (bands at 58 k-points) on 4 vCPUs (Intel Xeon).", "r²SCAN+SOC single point with band energies (6 atoms, 75 k-points, with a search for the band edges over many further k-points): 81 s on 16 vCPUs (Intel Xeon).", "Together these used 25 vCPU-minutes."]}}